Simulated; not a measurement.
{"formula": "CaZnF5", "space_group": "C2/c", "property": "magnetocrystalline anisotropy and orbital moments", "method": {"name": "r²SCAN with spin–orbit coupling, by second variation with a local stand-in for r²SCAN's exchange–correlation kernel in the spins' response", "program": "dft", "known_error": "On 20 ferromagnetic metals in our tests, given their measured structures and orders, it had the measured easy direction for 15 and the anisotropy constant within a factor of two for 10, but another order can reverse its sign."}, "notes": ["These values belong to the calculated collinear order, which may well not be the real one, and another order would have others.", "The finest k-mesh has 1,960 points, with 116 empty bands and a smearing of 0.1 eV.", "An element's sites are numbered as they come in the structure.", "The remaining notes are on the crystal's structure and ground state.", "Without a U, r²SCAN can turn an insulating oxide or halide with moments into a metal.", "r²SCAN can give a metal moments that are too large, or that the real one lacks, and can choose the wrong order."], "caution": "The crystal's structure or ground state is in some doubt; see the notes after the results.", "structure": {"cell": {"a": 8.982, "b": 6.369, "c": 7.718, "beta": 115.49}, "sites": [["Ca", "4e", 0, 0.4502, 0.25], ["Zn", "4a", 0, 0, 0], ["F", "4e", 0, 0.08, 0.25], ["F", "8f", 0.0077, 0.3019, 0.9714], ["F", "8f", 0.2267, 0.0138, 0.6157]], "relaxed_in": "r²SCAN", "starting_structure": "a calculated one from the Alexandria database"}, "values": {"anisotropy_constant_MJ_per_m3": null}, "ground_state": {"method": "r²SCAN", "program": "dft", "energy_above_hull_meV_per_atom": 67, "magnetic_order": "ferromagnetic", "kind_of_order_is_decided_in_this_method": false}, "notes_on_the_results": {"notes": ["None of the figures below is given as a value, since it is an oxide or a halide that comes out as a metal, which is often false and then spoils the anisotropy.", "Spin–orbit coupling is added to the collinear state by second variation. In r²SCAN the spin moments within atomic spheres are Zn 0.31, F1 0.10, F2 0.12, F3 0.17 μB. The net spin moment gives μ₀M = 0.12 T.", "The easiest direction comes out as [1 0 0.51]. Spins along b cost 0.050 meV per magnetic atom more, and along c, the hardest, 0.096. The barrier between the first two is K = 0.080 MJ/m³, to within about 0.001 from the k-points and their smearing.", "Orbital moments within atomic spheres, in second variation, with the spins along [1 0 0.51] and then along b, and positive where parallel to the atom's spin: Zn 0.008 and 0.023 μB.", "The remaining notes are on the crystal's structure and ground state.", "The magnetic order is undecided, since the lowest states are too close to rank with confidence."]}, "run_times": {"this_property": ["r²SCAN single point with force-theorem magnetic anisotropy, 2 runs (14 atoms, 245 k-points, spin-polarised): 58 s and 3.3 min (1,960-point k-mesh for the non-self-consistent bands) on 16 vCPUs (AMD EPYC).", "pymatgen, Ewald sums of magnetic dipoles: 1 s on 4 vCPUs (AMD EPYC).", "Together these used 69 vCPU-minutes."]}}